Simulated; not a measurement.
{"formula": "RbSrCrCl6", "space_group": "P-31c", "property": "effective masses", "method": {"name": "r²SCAN+U+rVV10 without spin–orbit coupling or phonons, as the bare bands' conductivity masses, averaged over each edge's carriers at 300 K", "program": "The DFT code and BoltzTraP2 26.3.1"}, "notes": ["A carrier's mass is the harmonic mean over directions.", "The distance to the next band is the least at one k-point, among the states within 0.1 eV of the edge.", "A density-of-states mass is that of one band with both spins which would hold as many carriers.", "The moments are held in their order, which a real crystal may have lost at 300 K. Another order, even of nearly the same energy, can halve or double a heavy mass.", "These masses can depend strongly on the U, and with the same U two codes differed by a quarter in one of our tests. Real carriers in such a crystal may hop as small polarons, which are left out.", "Coordinates of k are in the reciprocal axes of the conventional cell.", "The remaining notes are on the crystal's structure and ground state.", "In our tests on five chlorides and bromides, the gap in r²SCAN with a U was up to 1.5 eV too narrow.", "r²SCAN+U+rVV10 can choose the wrong magnetic order, or give one to a crystal that really has none."], "caution": "Some of these results are doubtful; see the notes after them.", "structure": {"cell": {"a": 7.003, "c": 13.007}, "sites": [["Rb", "2b", 0, 0, 0], ["Sr", "2c", "1/3", "2/3", 0.25], ["Cr", "2d", "2/3", "1/3", 0.25], ["Cl", "12i", 0.0547, 0.398, 0.643]], "relaxed_in": "r²SCAN+U+rVV10 (U = 1 eV on Cr)", "starting_structure": "a calculated one from the Alexandria database"}, "values": {"electron_mass_mₑ": 28, "electron_masses_by_direction_mₑ": {"in the ab plane": 28, "along c": 30}, "electron_density_of_states_mass_mₑ": 15, "effective_density_of_conduction_states_at_300_K_per_cm3": 1.4e+21, "conduction_bottom_at": "M", "distance_to_the_next_conduction_band_of_its_spin_eV": 0.0, "distance_to_the_conduction_bottom_of_the_other_spin_eV": 1.33, "hole_mass_mₑ": 10, "hole_masses_by_direction_mₑ": {"in the ab plane": 14, "along c": 6.7}, "hole_density_of_states_mass_mₑ": 11, "effective_density_of_valence_states_at_300_K_per_cm3": 8.8e+20, "valence_top_at": "near k = (0.57, −0.23, 0.45)", "distance_to_the_next_valence_band_of_its_spin_eV": 0.0, "distance_to_the_valence_top_of_the_other_spin_eV": 0.2}, "ground_state": {"method": "r²SCAN+U+rVV10", "program": "dft", "energy_above_hull_meV_per_atom": 76, "magnetic_order": "ferromagnetic", "kind_of_order_is_decided_in_this_method": false}, "notes_on_the_results": {"notes": ["The remaining notes are on the crystal's structure and ground state.", "The magnetic order is undecided, since the lowest states are too close to rank with confidence. The spins lie 7.0 Å or more apart and hardly couple, so they would be paramagnetic at all but the lowest temperatures.", "The gap depends on the order: in r²SCAN+U+rVV10 and on the same k-points, another state, with opposed spins and no net moment, has a gap that is 0.05 eV wider."], "on_the_method": {"known_error": "We have no test on magnets or on bands as narrow as its electrons' and holes', whose masses depend strongly on the functional and the U, and whose real carriers often hop as small polarons."}}, "run_times": {"this_property": ["r²SCAN+U+rVV10 single point with band energies, 5 runs (18 atoms, 75 k-points, spin-polarised): from 13 s (bands at 1 k-point) to 86 s (bands at 93 k-points) on 16 vCPUs, summing to 4.1 min.", "BoltzTraP2, band interpolation and Boltzmann transport (18 atoms, 26 bands, 81 irreducible k-points): 10 s on 4 vCPUs (Intel Xeon).", "Together these used 66 vCPU-minutes."]}}